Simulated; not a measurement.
{"formula": "Pt6GaSn", "space_group": "P4/mmm", "property": "electric field gradients and quadrupole couplings", "method": {"name": "r²SCAN", "program": "dft", "known_error": "These runs use's own PAW data, which differ from the ground state's."}, "notes": ["The gradients are for atoms at rest. Vzz is the tensor's principal value of largest size. A coupling is the size of eQVzz/h, for the isotope's tabulated quadrupole moment Q (Stone, IAEA, INDC(NDS)-0833, 2021). A site's number counts its element's sites in the structure's order.", "Spin–orbit coupling is left out, which can move the gradients at and beside Pt and Sn. In our tests it moved some heavy elements' by next to nothing, and Bi's in Bi₂Se₃ by over half."], "caution": "Some of these results are doubtful; see the notes after them.", "structure": {"cell": {"a": 3.969, "c": 7.929}, "sites": [["Pt", "1a", 0, 0, 0], ["Pt", "1b", 0, 0, 0.5], ["Pt", "4i", 0, 0.5, 0.2411], ["Ga", "1c", 0.5, 0.5, 0], ["Sn", "1d", 0.5, 0.5, 0.5]], "relaxed_in": "r²SCAN", "starting_structure": "a calculated one from the Alexandria database"}, "values": {"sites": {"Pt1": {"Vzz_1e21_V_per_m2": -12.6, "asymmetry": 0.0, "Vzz_axis": "along c"}, "Pt2": {"Vzz_1e21_V_per_m2": -16.0, "asymmetry": 0.0, "Vzz_axis": "along c"}, "Pt3": {"Vzz_1e21_V_per_m2": -14.1, "asymmetry": 0.02, "Vzz_axis": "at right angles to c"}, "Ga": {"Vzz_1e21_V_per_m2": -0.71, "asymmetry": 0.0, "isotope": "69Ga", "quadrupole_coupling_size_MHz": 2.94, "highest_NQR_line_MHz": 1.47}, "Sn": {"Vzz_1e21_V_per_m2": 1.98, "asymmetry": 0.0}}}, "ground_state": {"method": "r²SCAN", "program": "dft", "energy_above_hull_meV_per_atom": 3, "magnetic_order": "none"}, "notes_on_the_results": {"notes": ["By Löwdin's projections in the DFT code, Pt1's d orbitals hold 8.95 electrons, and dxy + dx²−y² − (dxz + dyz)/2 − dz² is +0.06, with z along the axis of Vzz; Pt2's d orbitals hold 9.06 electrons, and dxy + dx²−y² − (dxz + dyz)/2 − dz² is +0.02, with z along the axis of Vzz; Pt3's d orbitals hold 9.00 electrons, and dxy + dx²−y² − (dxz + dyz)/2 − dz² is +0.05, with z along the axis of Vzz. These counts move charge from anions to cations, so they compare only between sites with like neighbours, and to about 0.03 electron. A positive imbalance makes Vzz more positive, but uneven p orbitals, which aren't counted, often outweigh it.", "The gradient at Pt1, Pt2 and Pt3 is what is left of large parts that cancel.", "At Ga and Sn, a coarser mesh of k-points may change the gradient by up to a quarter, or by 0.04 × 10²¹ V/m² where it is small.", "We haven't compared a gradient at Pt1, Pt2 and Pt3 with measurement, so the known error doesn't cover it.", "The remaining notes are on the crystal's structure and ground state.", "Learned potentials relaxed some other structures of this formula and put them higher, and DFT didn't calculate them, so one may still be lower."]}, "run_times": {"this_property": ["r²SCAN single point with electric field gradients (8 atoms, 3,150 k-points): 53 s on 4 vCPUs (Intel Xeon).", "r²SCAN single point with electric field gradients on a coarser k-mesh as a check (8 atoms, 1,536 k-points): 44 s on 4 vCPUs (Intel Xeon).", "r²SCAN single point (8 atoms, 810 k-points): 18 s on 4 vCPUs (AMD EPYC).", "Together these used 7.7 vCPU-minutes."]}}